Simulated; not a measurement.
{"formula": "Rb5AgAs2", "space_group": "P6_3/mmc", "property": "refractive index and optical absorption", "method": {"name": "r²SCAN+rVV10 by independent particles, moved to HSE06's gap, without excitons, local fields, phonons or spin–orbit coupling", "program": "dft", "known_error": "In our tests on 54 crystals with direct gaps over 1.2 eV, it missed the refractive index measured below the gap by 3% on average, while Abbe numbers were about a quarter too high, and absorption near the edge was often only half the measured."}, "notes": ["The onsets share the error of HSE06's gap. In our tests on 80 compounds of Cu or Ag, HSE06 missed the measured gap by 0.35 eV on average, and was usually too narrow."], "caution": "The crystal's structure or ground state is in some doubt; see the notes after the results.", "values": {"refractive_index_at_long_wavelengths": 2.46, "electronic_permittivity": 6.04, "refractive_index_at_589_nm": 3.14, "refractive_index_at_589_nm_by_polarisation": {"across c": 2.68, "along c": 3.9}, "birefringence_at_long_wavelengths": 0.455, "birefringence_at_589_nm": 1.22, "abbe_number": null, "onset_of_direct_absorption_at_1_per_μm_eV": 1.53, "onset_above_band_gap_eV": 0.81, "onset_of_direct_absorption_at_10_per_μm_eV": 2.01, "direct_absorption_at_589_nm_per_μm": 13, "efficiency_of_an_ideal_solar_cell_0.5_μm_thick_by_direct_absorption_percent": 13.1}, "structure": {"cell": {"a": 5.965, "c": 19.767}, "sites": [["Rb", "2c", "1/3", "2/3", 0.25], ["Rb", "4e", 0, 0, 0.1462], ["Rb", "4f", "1/3", "2/3", 0.0501], ["Ag", "2d", "1/3", "2/3", 0.75], ["As", "4f", "1/3", "2/3", 0.6232]], "relaxed_in": "r²SCAN+rVV10", "starting_structure": "a calculated one, made by putting other elements into a structure from the Materials Project or the Crystallography Open Database and relaxing it with the learned potential PET-OMat"}, "ground_state": {"method": "r²SCAN+rVV10", "program": "dft", "energy_above_hull_meV_per_atom": 6, "magnetic_order": "none"}, "notes_on_the_results": {"notes": ["Every transition is moved up by 0.33 eV, which makes the least direct gap 0.93 eV, as in HSE06. The band gap in HSE06 is 0.72 eV, and without phonons nothing is absorbed between the two.", "The transition across r²SCAN+rVV10's least direct gap, at Γ, is forbidden or nearly so: its Kane energy 2|p|²/m is under 0.01 eV. The first transition at that point whose mean Kane energy is 1 eV or more lies 0.63 eV higher.", "Direct absorption that is under 1 per μm, but can still matter in a thick piece, begins at the least direct gap of 0.93 eV.", "The polarisations' onsets lie close together: their spread, from where one reaches 1 per μm to where all do, is 0.04 eV.", "Up to 8 eV, the mean ε₂, smoothed by 0.1 eV, has peaks of 6.3 at 2.3 eV, 7.3 at 2.7 eV, 8.4 at 4.3 eV and 2.2 at 7.0 eV.", "Light of 589 nm lies above the direct gap, so the index there is the real part of a complex one, which we haven't tested and which can change fast with the wavelength. The mean index doesn't rise from 656 nm to 486, where it is 2.99 and 2.75, so it has no Abbe number.", "Sunlight (AM1.5G) offers 59.6 mA/cm² above the band gap of 0.72 eV, of which a film 500 nm thick on a mirror, with no reflection at its front, absorbs 33.2 by direct transitions. With only the radiative loss of a perfect absorber with that gap, a film's efficiency would be 13.1%.", "The remaining notes are on the crystal's structure and ground state.", "The crystal lies 6 meV per atom above another structure of this formula, one from Alexandria in space group R-3m.", "In r²SCAN+rVV10, a gap as narrow as this crystal's is often half the real one, or less."]}, "run_times": {"this_property": ["HSE06 single point with band energies (16 atoms, 50 k-points, bands at 4 k-points): 33 s on 32 vCPUs (Intel Xeon).", "r²SCAN+rVV10 single point with independent-particle optics (16 atoms, 72 k-points, 197 bands, k·p interpolation between the k-points): 2.5 min on 4 vCPUs (AMD EPYC).", "r²SCAN+rVV10 single point with independent-particle optics (16 atoms, 72 k-points, 1 k-point for the optics, 28 empty bands): 72 s on 4 vCPUs (AMD EPYC).", "Together these used 32 vCPU-minutes."]}}